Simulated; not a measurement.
{"formula": "KMo3O9", "space_group": "C2/m", "property": "relaxed structure and ground state", "method": {"name": "rVV10", "program": "VASP 6.6.1", "in_general": "The crystal is relaxed with density functional theory in VASP, a plane-wave PAW code, using rVV10, a nonlocal van der Waals functional, with spin. DFT starts from a learned potential's guess (PET-MAD or PET-OMat) where that lies near the starting structure, and from the starting structure too where the guess goes far. A few collinear magnetic orders are tried wherever a moment survives, and the relaxation keeps the starting symmetry unless such an order lowers it. All this is at 0 K, for perfectly ordered crystals, without zero-point energy, spin–orbit coupling or a Hubbard U. VASP gives the energies, forces and stresses, and our own optimiser moves the atoms and the cell, with the stress corrected for the finite cutoff."}, "structure": {"cell": {"a": 14.305, "b": 7.751, "c": 6.449, "beta": 92.49}, "sites": [["K", "4i", 0.184, 0, 0.8371], ["Mo", "4i", 0.3723, 0, 0.3589], ["Mo", "8j", 0.0627, 0.2406, 0.2667], ["O", "4g", 0, 0.24, 0], ["O", "4i", 0.0408, 0, 0.2963], ["O", "4i", 0.2676, 0, 0.4817], ["O", "4i", 0.3444, 0, 0.0967], ["O", "4i", 0.4593, 0, 0.6956], ["O", "8j", 0.0857, 0.2627, 0.5882], ["O", "8j", 0.1764, 0.24, 0.1974]], "relaxed_in": "rVV10", "starting_structure": "a measured one from the Crystallography Open Database", "before_relaxation": {"space_group": "C2/m", "cell": {"a": 14.299, "b": 7.737, "c": 6.394, "beta": 92.62}, "sites": [["K", "4i", 0.183, 0, 0.8351], ["Mo", "4i", 0.377, 0, 0.3594], ["Mo", "8j", 0.0601, 0.2396, 0.269], ["O", "4g", 0, 0.2415, 0], ["O", "4i", 0.0401, 0, 0.2951], ["O", "4i", 0.2739, 0, 0.4824], ["O", "4i", 0.3473, 0, 0.0967], ["O", "4i", 0.4615, 0, 0.6897], ["O", "8j", 0.0835, 0.2622, 0.5911], ["O", "8j", 0.1726, 0.2412, 0.2037]]}}, "values": {"volume_Å3_per_atom": 13.74, "density_g_per_cm3": 4.38, "formation_energy_eV_per_atom": -2.183, "band_gap_eV": 0.63, "least_direct_gap_eV": 0.66, "magnetic_order": "none"}, "measured": ["Measured at an unlisted temperature: a = 14.299 Å, b = 7.737 Å, c = 6.394 Å and β = 92.62° (Zeitschrift für Naturforschung B 32, 365, 1977; COD 7221173). The relaxed volume is 1.1% larger. In the measured cell, the relaxed fractional coordinates put every atom within 0.09 Å of its measured place."], "notes_on_the_results": {"notes": ["Relaxed KMo₃O₉: space group C2/m, 26 atoms in the primitive cell, 13.74 Å³ per atom, 4.38 g/cm³", "Neighbours: K has 11 O at 2.63 to 3.43 Å [1 more O at 3.67 Å]. Mo1 has 6 O (2 at 1.72, 2 at 1.96 and 2 at 2.45 to 2.46 Å, the nearest two 106° apart) [MoO₆ octahedron, uneven bonds, angles 70 to 106°]. Mo2 has 6 O (5 at 1.71 to 2.09 and 1 at 2.36 Å) [MoO₆ octahedron, uneven bonds, angles 73 to 101°]. O1 has 2 Mo at 1.91 Å (180° apart) and 2 K at 3.43 Å. O2 has 2 Mo at 1.90 Å (157° apart) and 1 K at 3.29 Å. O3 and O4 have 1 Mo at 1.72 Å and 1 K at 2.63 to 2.78 Å. O5 has 4 Mo (2 at 2.05, 1 at 2.45 and 1 at 2.46 Å, the nearest two 157° apart). O6 has 3 Mo (1 at 1.96, 1 at 2.09 and 1 at 2.36 Å, the nearest two 106° apart) and 1 K at 2.92 Å. O7 has 1 Mo at 1.71 Å and 2 K at 2.85 and 2.98 Å. The shortest Mo–Mo distance is 3.25 Å and K–Mo 3.82 Å.", "Formation energy: −2.183 eV per atom, from bcc K (space group Im-3m), bcc Mo (space group Im-3m) and O₂ molecules.", "Magnetism: no moments. No lower state came from starting with parallel or opposed spins.", "Band gap (rVV10): 0.63 eV, indirect, from the zone-boundary point k = (0.5, 0.5, 0) to a point near k = (0.01, 0.5, −0.29). The least direct gap is 0.66 eV, at the zone-boundary point k = (0.5, 0.5, 0). Here k is in the reciprocal axes of the conventional cell."]}, "run_times": {"this_calculation": ["The learned potential PET-MAD, first guess at the structure, which DFT may not use (26 atoms): 11 s on 4 vCPUs (Intel Xeon).", "VASP, rVV10 single point, 5 runs (26 atoms): from 1.7 min (18 k-points, spin-polarised, light settings) to 4.1 min (64 k-points) on 32 vCPUs, summing to 12 min.", "The learned potential PET-OMat, finite-difference Hessian to precondition DFT's relaxation (26 atoms): 11 s on 4 vCPUs (AMD EPYC).", "VASP, rVV10 relaxation (26 atoms, 30 k-points, 4 steps): 5.8 min on 32 vCPUs (AMD EPYC).", "VASP, rVV10 single point with band energies (26 atoms, 60 k-points, bands at 171 k-points): 9.9 min on 32 vCPUs (AMD EPYC).", "Together these used 15 vCPU-hours."]}}